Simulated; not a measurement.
{"property": "capture of carriers at a defect's level", "host": "crystalline InGaZnO₄, with Ga and Zn ordered in rows", "formula": "InGaZnO4", "space_group": "P2/m", "defect": "Hf on a site of In next to a vacancy of In", "symbol": "Hf_In–v_In", "level": "(+1/0)", "lies_on": "site 2 of In's 2 kinds (6 O at a mean 2.19 Å in the crystal) and site 2 of In's 2 kinds (6 O at a mean 2.19 Å in the crystal)", "method": "Every value is calculated by DFT, and not measured, in our plane-wave PAW DFT code. Each is under its method's name: the screened hybrid HSE06; DD-r²SCAN, which is r²SCAN with a share of 1/ε∞ = 0.247 of unscreened exact exchange; the middle-range hybrid HISS; or plain r²SCAN, whose gap is too narrow. The cell has 168 sites, on r²SCAN's lattice, with one mean-value k-point and smooth cutoffs centred on 510 eV (HSE06 and HISS) and 540 eV (DD-r²SCAN and r²SCAN). Each charge's start came from a search of many sites, shapes and spins in r²SCAN and HSE06, on an earlier build. HSE06 relaxed those starts. To find two states that a downhill path joins, one charge's structure is then given the other charge and relaxed. Each method relaxed both states at those spins, and followed each along the line through the minima, with closed shells kept unpolarised. Lower electronic states were searched for at both minima's structures, and not at the other points. The points take a looser SCF tolerance than the default, which moved a test's energy by under 0.2 meV. Where the carrier leaves its orbital on the defect, the difference of the two curves is extended as a straight line. Levels have Kumagai and Oba's correction (Phys. Rev. B 89, 195205), and count from that method's own band edges. The ions beyond the cell are added, as a second vibration that a point charge displaces, to the relaxation energies, Huang–Rhys factors, light, barriers and cross-sections. Cross-sections follow Alkauskas, Yan and Van de Walle (Phys. Rev. B 90, 075202), on each method's anharmonic curves. All take HSE06's electron–phonon coupling with the bands within 26 meV of the edge, uncorrected for the cell's charge, and a point charge's Sommerfeld factor at HSE06's harmonic mean mass. That analysis is by our own code. There is no spin–orbit coupling, dispersion term, vibrational entropy or narrowing of the gap by vibrations.", "lab_check": {"result": "This kind missed most of the marks that were set before it was compared with measurements. Only its levels passed. The figures are HSE06's, mostly for Si, Ge and GaN, and no gate oxide or silicon nitride was checked.", "levels": "Passed in HSE06 and DD-r²SCAN, and missed in the other two. 55 of 57 were found, and missed by 0.13 eV on average (10% of the gap), and by up to 0.67. DD-r²SCAN's missed by 0.13, HISS's by 0.18 and r²SCAN's by 0.28. Differences within a host missed by 0.14 eV, which is 90% of their mean size, though those over 0.2 eV had the right sign in 93% of pairs. The only three in oxides (Ga₂O₃ and ZnO) were all about 0.4 eV too shallow (34 to 71% of their depth). HSE06's gaps of GaN and AlN are 8% too narrow, and the other hybrids' 5 to 16% too wide. Oxides' gaps may be further off.", "relaxation_energies": "Missed. 20 were too large by 0.17 eV on average (53% of the measured mean), as an offset and not a factor, and the other hybrids' were larger still. In GaN about 0.07 eV of that comes from how the measured ones are defined. Changes within a host were good to 28%, and those over 0.1 eV had the right sign in 96% of pairs. Ten phonon energies were 37% too low, largely as they leave out the ions beyond the cell.", "light": "Missed. All 16 energies were too low, by 0.45 eV on average (17%; DD-r²SCAN's missed by 12% and HISS's by 11%) and by up to 1.3 in ZnO, though changes over 0.2 eV within a host all had the right sign. Ten widths in GaN were within 11% on average, but their order was unreliable.", "cross_sections": "Missed badly. 30 of 44 got a value. The 16 that release under three times their relaxation energy were off by a median factor of 10, and by up to 10⁵. The other 14 were off by a median factor of about 6,000, and by up to 10¹⁰ or more, nearly all too low, as were all 7 at attractive centres.", "barriers": "Missed. The cross-sections' own had a value for only 11, which missed by 0.02 eV on average, or as much as their size. Of the 16 classical barriers on the curves, 8 were under 0.1 eV, and the rest were 0.12 to 2.3 eV. So a high barrier or a small cross-section here doesn't show that the real capture is slow."}, "known_error": "A random sample, of 69 levels of 25 defects, was repeated in HSE06 in a cell about twice as large, at one k-point. In gaps over 2 eV the levels moved by 0.3% of the gap on average, the relaxation energies by 1.5% of their mean and the barriers by 5% of theirs. In narrower gaps those were 1.3%, 7% and 27%, the last mostly in a few cases. Cross-sections typically moved under twofold, but at worst by over 10⁵ (in Ge). By the later, fuller set of those repeats, about one in nine distances between the minima, and one in seven Huang–Rhys factors, moved by 10% or more. Searching 26 crossings in all coordinates changed their barriers by about 20% of their mean, and lowered 5 by over 0.1 eV. In a small cell, VASP's HSE06 repeated 172 sums of the two relaxation energies to 0.3% of their mean in the wider gaps, and to 0.5% in the narrower. In one more it ended in another electronic state, and was 55% higher. A barrier that rests on an extended curve is rough. Searching 61 defects again, with three times the random moves, found a lower state at 7 of their 183 stable charges (4%).", "definitions": "Q is the mass-weighted distance along the straight line from the higher charge's minimum (x = 0) to the lower's (x = 1). A charge's relaxation energy is its energy at the other's structure above its own minimum. Its phonon energy is from the cell's curvature along Q about that minimum, and its Huang–Rhys factor counts the phonons in its relaxation. A barrier on the curves is the least classical energy at which the two states meet, with the carrier at its band's edge. Tunnelling or a crossing off the line can make a real activation energy far lower, and a repulsive centre's field adds to it. Marcus's is (released − λ)²/4λ, for the mean relaxation energy λ, where the two are within twofold. A capture is inverted if it releases more than the final charge's relaxation energy. Light's energies are vertical ones, between the level and that band's edge. They're given where they lie in the gap and both charges keep the carrier on the defect, and don't show that it glows. A width is at half height, for a Gaussian. It takes one vibration along the line for all those in the cell, and so is narrower than they would give wherever soft and stiff ones both take part. A cross-section is for direct capture by many phonons alone, into one final structure, and is the coefficient over √(3kT/m), with the density-of-states mass. It leaves out capture through excited or hydrogen-like states, other vibrations, Auger capture and light, so a real one can be far larger. The carrier is taken to be in its band, though many oxides trap holes by themselves. A host's atom between the sites, with an empty site beside it, has sometimes just swung aside by about 1 Å, with its bonds whole. A small v is a vacancy.", "notes_with_values_in_HSE06_unless_they_name_another_method": ["Some of these results are doubtful; see the notes after them."], "band_gap_eV": {"HSE06": 3.02, "DD-r²SCAN": 4.08, "HISS": 4.04, "r²SCAN": 1.79}, "level_above_valence_band_eV": {"HSE06": 0.4, "DD-r²SCAN": 1.07, "HISS": 0.98}, "distance_between_the_minima_u½Å": {"HSE06": 3.46, "DD-r²SCAN": 3.59, "HISS": 3.69}, "longest_move_of_an_atom_Å": {"HSE06": 0.2, "DD-r²SCAN": 0.21, "HISS": 0.22}, "part_of_each_relaxation_energy_from_ions_beyond_the_cell_eV": 0.26, "states": [{"charge": 1, "net_spin_μB": 1, "structure_in_HSE06": "One Hf lies on a 6-fold site of In, with 6 O at 2.03 to 2.22 Å. A 6-fold site of In is empty, 3.18 Å from the Hf.", "relaxation_is_a_rough_one_from_an_extended_curve_in": "HSE06 and DD-r²SCAN", "relaxation_energy_eV": {"HSE06": 1.03, "DD-r²SCAN": 1.31, "HISS": 1.42}, "phonon_energy_meV": {"HSE06": 25, "DD-r²SCAN": 26, "HISS": 26}, "Huang_Rhys_factor": {"HSE06": 35.0, "DD-r²SCAN": 45.0, "HISS": 48.0}}, {"charge": 0, "net_spin_μB": 2, "structure_in_HSE06": "One Hf lies on a 6-fold site of In, with 6 O at 2.03 to 2.21 Å. A 6-fold site of In is empty, 3.18 Å from the Hf.", "relaxation_energy_eV": {"DD-r²SCAN": 1.41, "HISS": 1.51}, "phonon_energy_meV": {"HSE06": 29, "DD-r²SCAN": 30, "HISS": 30}, "Huang_Rhys_factor": {"HSE06": 35.0, "DD-r²SCAN": 42.0, "HISS": 45.0}}], "electron_capture": {"reaction": "Hf_In–v_In(+1) + e⁻ → Hf_In–v_In(0)", "centre": "attractive", "energy_released_eV": {"HSE06": 2.62, "DD-r²SCAN": 3.02, "HISS": 3.06}, "barrier_rests_on_an_extended_curve_in": "HSE06, DD-r²SCAN and HISS", "barrier_on_the_curves_eV": {"HSE06": "0.3 to 0.4, by whether the extension is straight or follows the carrier's eigenvalue, whose 0.3 is usually the nearer"}, "Marcus's_barrier_eV": {"HSE06": 0.52, "DD-r²SCAN": 0.5, "HISS": 0.43}, "emitted_light_eV": {"HSE06": 1.43, "DD-r²SCAN": 1.61, "HISS": 1.55}, "its_width_at_0_K_eV": {"DD-r²SCAN": 0.5, "HISS": 0.52}, "doubts_on_the_cross_section": "The coupling was taken at a minimum beyond the stretch over which the curves follow one orbital, so it may be another orbital's. An attractive centre often captures much faster through its hydrogen-like states.", "direct_multiphonon_cross_section_at_300_K_cm²": {"DD-r²SCAN": 1.9e-20, "HISS": 1.4e-19}, "its_range_among_the_hybrids_in_decades": 0.9, "in_HSE06": {"coupling_eV_per_u½Å": 0.031, "coupling_taken_at": "Hf_In–v_In(+1)", "Sommerfeld_factor_at_300_K": 6.9}}, "hole_capture": {"reaction": "Hf_In–v_In(0) + h⁺ → Hf_In–v_In(+1)", "centre": "neutral", "energy_released_eV": {"HSE06": 0.4, "DD-r²SCAN": 1.07, "HISS": 0.98}, "barrier_rests_on_an_extended_curve_in": "DD-r²SCAN", "barrier_on_the_curves_eV": {"DD-r²SCAN": 0.01, "HISS": 0.04}, "Marcus's_barrier_eV": {"HSE06": 0.11, "DD-r²SCAN": 0.02, "HISS": 0.04}, "absorbed_light_that_frees_the_carrier_eV": {"HSE06": 1.59, "DD-r²SCAN": 2.47, "HISS": 2.49}, "doubts_on_the_cross_section": "The coupling was taken at a minimum beyond the stretch over which the curves follow one orbital, so it may be another orbital's.", "direct_multiphonon_cross_section_at_300_K_cm²": {"HSE06": 2.2e-17, "DD-r²SCAN": 1.9e-15, "HISS": 7e-16}, "its_range_among_the_hybrids_in_decades": 1.9, "in_HSE06": {"coupling_eV_per_u½Å": 0.0086, "coupling_taken_at": "Hf_In–v_In(+1)", "Sommerfeld_factor_at_300_K": 1.0, "coefficient_at_300_K_cm³_per_s": 1.8e-10, "cross_section_cm²": {"150 K": 2.4e-18, "450 K": 5.8e-17}, "its_activation_energy_near_300_K_eV": 0.07}}, "agreement_between_methods": {"the_level_lies": {"in the gap's lower half": "HSE06, DD-r²SCAN and HISS"}, "the_lower_barrier_on_the_curves_is": {"the hole's": "DD-r²SCAN and HISS"}, "the_electron's_capture_is": {"inverted": "HSE06, DD-r²SCAN and HISS"}, "the_hole's_capture_is": {"not inverted": "HSE06, DD-r²SCAN and HISS"}, "range_of_λ_among_the_hybrids_as_percent_of_its_mean": 27}, "atoms_in_HSE06": {"orbital_that_takes_the_carrier": "By Löwdin's projections at x = 0.5 and one k-point, which can make like atoms differ, it has 78% on O10 (mostly p), and 3% on the half of the atoms that is furthest from the defect.", "bonds_and_near_distances_that_change_most_Å_from_+1_to_0": ["Ga1–O14 2.008 → 2.192", "O10–In1 2.302 → 2.121", "O10–Ga1 2.036 → 1.861", "O10–In2 2.264 → 2.091", "In1–O13 2.182 → 2.275", "O12–Zn1 2.364 → 2.272", "O9–O7 3.564 → 3.628", "O9–O2 4.789 → 4.837", "O7–O8 4.665 → 4.710"], "shortest_distances_between_a_vacancy's_neighbours_Å": ["O–O 3.07 → 3.10 (2.86 in the perfect crystal)", "O–O 3.09 → 3.10 (2.86 in the perfect crystal)", "O–O 3.10 → 3.11 (2.95 in the perfect crystal)", "O–O 3.10 → 3.14 (2.86 in the perfect crystal)", "O–O 3.14 → 3.14 (2.86 in the perfect crystal)", "O–O 3.19 → 3.20 (2.95 in the perfect crystal)"], "columns": "atom | place at x = 0, in Å from the defect's middle | move to x = 1, in Å | moments at x = 0 and 1, in μB | Bader charges likewise", "nearest_atoms": ["Hf1 | 0.80 -1.38 -0.01 | 0.00 0.00 0.01 | 0.00 0.00 | 2.78 2.78", "O1 | 1.02 0.26 -1.18 | 0.01 0.00 0.00 | 0.01 0.01 | -1.34 -1.34", "O2 | -0.75 -0.75 1.16 | 0.01 -0.01 0.01 | 0.01 0.01 | -1.34 -1.34", "O3 | 2.44 -0.55 1.01 | 0.00 0.00 0.00 | 0.00 0.00 | -1.35 -1.36", "O4 | -0.74 -2.40 -1.01 | 0.00 0.00 0.00 | 0.00 0.00 | -1.35 -1.36", "O5 | 2.42 -2.40 -1.10 | 0.00 0.00 0.01 | 0.00 0.00 | -1.37 -1.37", "O6 | 0.87 -3.30 1.10 | 0.00 0.00 0.00 | 0.00 0.00 | -1.37 -1.37", "O7 | -2.54 0.35 -1.11 | -0.04 -0.02 -0.01 | 0.86 0.87 | -0.73 -0.73", "O8 | 1.00 2.40 1.12 | 0.00 0.00 0.01 | 0.87 0.87 | -0.73 -0.73", "O9 | -0.76 3.44 -1.17 | 0.00 0.04 -0.01 | 0.01 0.01 | -1.30 -1.31", "O10 | -2.60 2.38 1.22 | -0.03 0.01 -0.03 | -0.87 0.01 | -0.75 -1.31", "O11 | -0.87 1.33 3.20 | 0.00 0.00 0.06 | -0.01 0.00 | -1.32 -1.33", "In1 | -2.39 4.25 -0.11 | -0.01 -0.11 0.13 | -0.01 0.00 | 1.99 1.99", "In2 | -4.18 1.36 -0.03 | 0.07 0.06 0.13 | 0.00 0.01 | 1.98 1.98", "Ga1 | -2.46 2.31 3.25 | -0.03 0.01 -0.20 | -0.01 0.00 | 2.00 1.99", "O12 | -2.48 4.19 3.29 | 0.00 0.03 0.04 | -0.02 0.00 | -1.33 -1.34", "O13 | -2.44 6.18 -1.14 | -0.01 -0.05 0.03 | 0.00 0.00 | -1.33 -1.33", "O14 | -2.47 2.30 5.26 | -0.01 0.01 -0.02 | 0.00 0.00 | -1.34 -1.34", "Zn1 | -2.41 4.27 5.65 | 0.00 -0.02 -0.05 | 0.00 0.00 | 1.36 1.36"]}, "curves_in_HSE06": {"columns": "x | Q in u½Å | the cell's energy in eV above its own minimum, of Hf_In–v_In(+1) | of Hf_In–v_In(0). Brackets mark a point that the curve leaves out, as one charge's electrons are changing their state there or before it, and a dash one that wasn't obtained.", "points": ["-1.71 | -5.90 | 2.618 | (4.151)", "-1.26 | -4.36 | 1.407 | (2.837)", "-0.83 | -2.85 | 0.600 | (1.906)", "-0.40 | -1.38 | 0.140 | (1.314)", "0.00 | 0.00 | 0.000 | (0.929)", "0.25 | 0.86 | 0.055 | 0.592", "0.50 | 1.73 | 0.218 | 0.281", "0.75 | 2.59 | 0.461 | 0.074", "1.00 | 3.46 | (0.520) | 0.000", "1.35 | 4.66 | (0.674) | 0.161", "1.66 | 5.75 | (1.118) | 0.623", "1.97 | 6.82 | (1.898) | 1.424", "2.28 | 7.89 | (3.078) | 2.629"]}, "host_crystal": {"primitive_cell_Å": ["6.6346 0.0248 0.0275", "-1.6479 2.8543 0.0000", "1.6985 0.9806 8.6074"], "supercell_matrix": [[-2, -3, 1], [0, 3, -1], [-1, -3, -1]], "nearest_image_Å": 13.2, "means_over_directions_in_r²SCAN": {"optical_permittivity": 4.05, "static_permittivity": 11.9, "mean_longitudinal_optical_phonon_meV": 70}, "masses_of_one_band_and_valley_in_HSE06": {"electron": {"density_of_states": 0.25, "harmonic_mean": 0.25}, "hole": {"density_of_states": 2.1, "harmonic_mean": 1.7}}}, "notes_on_the_results": {"notes_with_values_in_HSE06_unless_they_name_another_method": ["This Hf_In–v_In(+1) lies 1.10 eV above the lowest that was found at that charge, which lies on site 1 of In's 2 kinds (6 O at a mean 2.19 Å in the crystal) and site 2 of In's 2 kinds (6 O at a mean 2.19 Å in the crystal). The level between the two charges' lowest states, which needs a change of site, is at 1.50 eV from the valence band's edge.", "Hf_In–v_In(+1) has opposed moments, and may be a broken-symmetry stand-in for its true spin state.", "Hf_In–v_In(0) is never the lowest charge (a negative U), by at least 0.35 eV: +1 and -1 are equal at 1.15 eV from the valence band's edge, though their lowest states and its own aren't all on one kind of site.", "In the search for starts Hf_In–v_In(0) had another spin within 0.1 eV, so its spin is undecided.", "In HSE06, DD-r²SCAN and HISS Hf_In–v_In(0) changes its electronic state on the way to the conduction band, probably as its remaining hole hops to the carrier's atom. Its curve is extended from before that change.", "In r²SCAN a carrier spread over the cell on relaxing, so there are no values."]}, "run_times": ["HSE06 relaxation and search for lower electronic states in our DFT code, 4 runs (167 atoms): 38 to 106 s each on one H100.", "HSE06 in our DFT code: both charges' relaxations, the points of both curves, and the searches for lower electronic states (167 atoms): 510 s on one H100.", "HSE06 relaxation of the perfect supercell, and band edges in the primitive cell, in our DFT code (168 atoms): 20 s on one H200.", "HSE06 electron–phonon couplings with the band edges in our DFT code (167 atoms): 134 s on one H100.", "DD-r²SCAN in our DFT code: both charges' relaxations, the points of both curves, and the searches for lower electronic states (167 atoms): 599 s on one H100.", "DD-r²SCAN relaxation of the perfect supercell, and band edges in the primitive cell, in our DFT code (168 atoms): 27 s on one H200.", "HISS in our DFT code: both charges' relaxations, the points of both curves, and the searches for lower electronic states (167 atoms): 475 s on one H100.", "HISS relaxation of the perfect supercell, and band edges in the primitive cell, in our DFT code (168 atoms): 41 s on one H200.", "r²SCAN in our DFT code: both charges' relaxations, the points of both curves, and the searches for lower electronic states (167 atoms): 2,179 s on 32 vCPUs (AMD EPYC 9755).", "r²SCAN relaxation of the perfect supercell, and band edges in the primitive cell, in our DFT code (168 atoms): 18 s on 32 vCPUs (AMD EPYC)."]}